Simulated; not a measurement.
{"formula": "Gd5Ru2", "space_group": "C2/c", "property": "orbital make-up of the electronic states", "method": {"name": "r²SCAN, with Löwdin's projections of the states", "program": "our DFT code", "known_error": "In our tests on 61 crystals, our DFT code and VASP agreed within 0.05 eV on a centre and 1 point on a share nine times in ten, but another choice of orbitals often changes a share by 10 to 60% of itself, and typically moves a centre by 0.1 eV, or by 0.3 for an early metal's d and 0.7 for a metal's p."}, "notes": ["Our DFT code projects the states on free atoms' orbitals, made orthogonal by Löwdin's method, and our own script averages over energy, so counts and shares are approximate.", "A shell's centre is the mean energy of the middle 80% of its filled states, over all its element's atoms, and its marks are the means around their 10% and 90% points. Its count includes its share of the bonds, so a formally empty shell has one too.", "r²SCAN puts Gd's filled 4f states about 3 eV too high, and its empty ones too low.", "Energies are from the Fermi level, and states are counted down to −12 eV, or −17 for Gd 5d. A shell may have gaps between its marks, so its centre is a mean and needn't be a level. Weight in a distant band can pull a mark far out, and the centre too.", "Densities of states are of both spins, and are converged to about 5%, except beside narrow peaks and in dips. Those at the Fermi level are averaged over about 0.1 eV, so beside a steep edge they take in its tail.", "The rest of the states lies in shells that aren't named, such as most elements' outer s, or in no orbital, as between the atoms. Most metals' empty p shells aren't projected on, so their neighbours' counts and shares take in part of that weight.", "The d shell of Gd is wide enough to take in part of the neighbours' states, so its weight in the filled states and at the Fermi level can be too high.", "These states are calculated without spin–orbit coupling, which would split Gd 4f.", "The remaining notes are on the crystal's structure and ground state.", "r²SCAN can give a metal moments that are too large, or that the real one lacks, and can choose the wrong order."], "caution": "The crystal's structure or ground state is in some doubt; see the notes after the results.", "values": {"filled_shells": {"Gd 5d": {"electrons_per_atom": 2.0, "centre_eV": -1.73, "lower_mark_eV": -2.9, "upper_mark_eV": -0.3}, "Gd 4f": {"electrons_per_atom": 7.0, "centre_eV": -5.25, "lower_mark_eV": -5.3, "upper_mark_eV": -5.1}, "Ru 4d": {"electrons_per_atom": 7.5, "centre_eV": -2.0, "lower_mark_eV": -2.7, "upper_mark_eV": -1.2}}, "states_at_the_fermi_level_per_eV_per_atom": 0.74, "mean_states_per_eV_per_atom_in_ranges_from_the_fermi_level": {"−1.5 to 0 eV": 0.75, "−0.3 to 0 eV": 0.7, "0 to 0.3 eV": 0.73, "0 to 1.5 eV": 1.13}, "shares_at_the_fermi_level_percent": {"Gd 5d": 69, "Ru 4d": 14, "Gd 4f": 2, "the rest": 16}, "states_at_the_fermi_level_per_eV_per_atom_of_its_element": {"Gd 5d": 0.71, "Gd 4f": 0.019, "Ru 4d": 0.36}}, "structure": {"cell": {"a": 16.092, "b": 6.441, "c": 7.232, "beta": 96.32}, "sites": [["Gd", "4e", 0, 0.0716, 0.25], ["Gd", "8f", 0.0922, 0.3917, 0.9128], ["Gd", "8f", 0.216, 0.0732, 0.3194], ["Ru", "8f", 0.1121, 0.2159, 0.5785]], "relaxed_in": "r²SCAN", "starting_structure": "a calculated one from the Open Quantum Materials Database"}, "ground_state": {"method": "r²SCAN", "program": "our DFT code", "energy_above_hull_meV_per_atom": 0, "magnetic_order": "ferromagnetic", "kind_of_order_is_decided_in_this_method": false}, "notes_on_the_results": {"notes": ["Within 1.5 eV of the Fermi level the density of states, per eV and atom and averaged over about 0.1 eV, is highest (2.06) at the upper end of that range. Within 1.5 eV of the Fermi level it is lowest (0.61) at −0.90 eV.", "The remaining notes are on the crystal's structure and ground state.", "The magnetic order is undecided, since the lowest states are too close to rank with confidence."]}, "run_times": {"this_property": ["Our DFT code, r²SCAN single point with density of states (14 atoms, 180 k-points, 1,089-point k-mesh for the density of states, spin-polarised): 8.3 min on 16 vCPUs (AMD EPYC)."]}}